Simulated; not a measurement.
{"formula": "YCr2B6", "space_group": "Immm", "property": "magnetic ground state among collinear orders", "method": {"name": "r²SCAN", "program": "dft", "known_error": "On metals of V to Ni other than oxides and halides in our tests, it told rightly whether a magnet has a net moment or is an antiferromagnet in 82 of 96, made strong magnets' net moments 14% too large on average, and gave moments to 13 of 22 that have no magnetic order. Its competing phases and elements may have used any of our builds. Put on one zero, their energies agreed within 0.13 meV per atom in nine of ten, but about one magnetic run in fifty ended in another state."}, "notes": ["The moments are spins alone, and a site's is that within a sphere whose radius is about 0.4 of its atom's shortest bond.", "r²SCAN puts the magnetic metals Cr, Fe and Co too low in energy beside many of their compounds, so one that has been made can seem unstable, most of all where that element is among its competing phases.", "Plain r²SCAN's moments in the antiferromagnetic metals that we tested were about right where the measured ones are large, but 1 to 2 μB too high where those are about 2 μB or less. Plain r²SCAN also gives moments, small or large, to many metals that have no magnetic order."], "caution": "Some of these results are doubtful; see the notes after them.", "structure": {"cell": {"a": 3.081, "b": 6.504, "c": 8.257}, "sites": [["Y", "2a", 0, 0, 0], ["Cr", "4j", 0.5, 0, 0.3458], ["B", "4h", 0, 0.1425, 0.5], ["B", "8l", 0, 0.2376, 0.3037]], "relaxed_in": "r²SCAN", "starting_structure": "a calculated one from the Open Quantum Materials Database"}, "values": {"magnetic_order": "antiferromagnetic", "kind_of_order_is_decided_in_this_method": true, "net_moment_μB_per_formula_unit": 0.0, "site_moments_μB": {"Cr": [0.96, -0.96]}, "list_of_orders": [{"order": "the ground state's order (spins opposed in all of the Cr–Cr pairs at 2.55 Å, all at 3.06 Å, half at 3.91 Å and all at 5.71 Å)", "energy_meV_per_magnetic_atom": -13.7}, {"order": "spins opposed in none of the Cr–Cr pairs at 2.55 Å, all at 3.06 Å, half at 3.91 Å and all at 5.71 Å (0.6 μB on Cr)", "energy_meV_per_magnetic_atom": -5.5}, {"order": "spins opposed in none of the Cr–Cr pairs at 2.55 Å, none at 3.06 Å, all at 3.91 Å and none at 5.71 Å (0.6 μB on Cr)", "energy_meV_per_magnetic_atom": -5.5}, {"order": "spins opposed in all of the Cr–Cr pairs at 2.55 Å, all at 3.06 Å, half at 3.91 Å and none at 5.71 Å (0.6 μB on Cr)", "energy_meV_per_magnetic_atom": -3.1}, {"order": "parallel spins (0.3 μB on Cr)", "energy_meV_per_magnetic_atom": 0}]}, "ground_state": {"method": "r²SCAN", "program": "dft", "energy_above_hull_meV_per_atom": 33}, "notes_on_the_results": {"notes": ["By their coarse meshes of k-points, the list's energies can be several meV off.", "Spins are opposed in all of the Cr–Cr pairs at 2.55 Å and in all at 3.08 Å.", "This is the lowest state found from 17 collinear starts. The list's distances and energies, per Cr, are from rougher runs with fewer k-points, on the structure relaxed from parallel spins. With the two compared states relaxed and with the full k-points, this state lies 19.2 meV per Cr below parallel spins. The list leaves out further states, from +2.3 up."]}}